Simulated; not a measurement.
{"formula": "SnP2O6F2", "space_group": "P-3", "property": "lattice thermal conductivity", "of": {"temperature_K": 300}, "method": {"name": "the phonons' Boltzmann equation with three-phonon, four-phonon and isotope scattering, and wave-like tunnelling between branches, on forces from r²SCAN+rVV10", "program": "The DFT code, phono3py 4.13 and FourPhonon 1.3, with our own scripts for the force constants", "known_error": "In our test of r²SCAN+rVV10 near 300 K on 14 crystals of layers or chains, and none of molecules, it was typically a factor of 1.4 from the measured value, and mostly too high."}, "notes": ["The crystal is taken as perfectly ordered, and any mixing of its elements on one kind of site, as in a solid solution, would usually lower the conductivity, and greatly if their masses differ widely.", "The conductivity is a mean over directions, for the perfect lattice as it is at 0 K, whether or not that survives to this temperature.", "The force constants were fitted to the forces in 128 randomly displaced supercells, with Born charges found by perturbation theory with r²SCAN.", "Across weak bonds the value is the least sure: in three layered crystals, other random supercells moved it by 11 to 24%, and the ratio of the best direction to the worst by up to 37%.", "The strongest bonds set the cubic forces' share, which says little of a loosely held atom.", "The carriers' medians are weighted by the heat that each mode carries, and that of the free path needn't be the product of the other two. These medians follow whichever modes still carry the heat, so more scattering can raise them.", "The carriers' speed along a direction is only its part that way, and the figures that name no direction are of the mean.", "Branches are counted from the lowest at each wavevector.", "The phonons' mesh has 847 wavevectors, and a listed mode's share of the heat is that of all its equivalent wavevectors together. The modes nearest Γ also stand for the longer waves that the mesh misses, so their shares, and those of the lowest frequencies, depend on the mesh. The four-phonon rates are sampled at random, so the lifetime and share of a mode that is scattered mostly that way can be far off.", "Tunnelling between branches is in the conductivity, and is left out of the shares of the heat and of the medians.", "Wavevectors q are in the reciprocal axes of the conventional cell.", "The values leave out spin–orbit coupling.", "The remaining notes are on the crystal's structure and ground state.", "The gap in r²SCAN+rVV10 is typically 20 to 30% too narrow, by our tests."], "caution": "The crystal's structure or ground state is in some doubt; see the notes after the results.", "structure": {"cell": {"a": 5.005, "c": 6.66}, "sites": [["Sn", "1a", 0, 0, 0], ["P", "2d", "1/3", "2/3", 0.2386], ["O", "6g", 0.0645, 0.356, 0.1785], ["F", "2d", "1/3", "2/3", 0.4699]], "relaxed_in": "r²SCAN+rVV10", "starting_structure": "a calculated one from the Open Quantum Materials Database"}, "values": {"conductivity_W_per_m_K": 4.7, "conductivity_by_axis_W_per_m_K": {"a": 6.5, "b": 6.5, "c": 1.2}, "isotopically_pure_conductivity_W_per_m_K": 4.8, "conductivity_in_100_nm_grains_W_per_m_K": 3.3, "conductivity_by_axis_within_one_100_nm_grain_W_per_m_K": {"a": 4.5, "b": 4.5, "c": 0.78}, "frequency_below_which_heat_is_carried_in_100_nm_grains_cm-1": {"50%": 68, "90%": 180}, "percent_of_heat_by_the_lowest_three_branches_in_100_nm_grains": 85, "lattice_thermal_diffusivity_mm2_per_s": 2.3, "isochoric_heat_capacity_MJ_per_m3_K": 2.05, "heat_carriers": {"median_free_path_nm": 36, "median_speed_km_per_s": 3.0, "median_lifetime_ps": 10, "percent_of_heat_capacity_that_carries_half_the_heat": 1.1}, "heat_carriers_along_the_best_direction": {"median_speed_km_per_s": 2.5, "median_lifetime_ps": 9.5, "percent_of_heat_capacity_that_carries_half_the_heat": 0.8}, "heat_carriers_along_the_worst_direction": {"median_speed_km_per_s": 1.3, "median_lifetime_ps": 19, "percent_of_heat_capacity_that_carries_half_the_heat": 0.24}, "frequency_below_which_heat_is_carried_cm-1": {"50%": 56, "90%": 133}, "percent_of_heat_by_frequency_cm-1": {"0 to 25": 6, "25 to 50": 41, "50 to 75": 20, "75 to 100": 13, "100 to 125": 8, "125 to 150": 2, "150 to 175": 2, "175 to 200": 1, "200 to 225": 1, "225 to 250": 1, "over 250": 4}, "percent_of_heat_by_branch": {"1": 13, "2": 42, "3": 34, "4": 1, "5": 1, "6": 1, "7 to 33": 9}, "modes_that_carry_the_most_heat": [{"branch": 3, "at": "q = (1/11, 0, 0)", "equivalent_wavevectors": 6, "frequency_cm-1": 36, "speed_km_per_s": 5.1, "lifetime_ps": 32, "percent_of_heat": 6.8}, {"branch": 2, "at": "q = (1/11, 0, 0)", "equivalent_wavevectors": 6, "frequency_cm-1": 25, "speed_km_per_s": 3.5, "lifetime_ps": 53, "percent_of_heat": 5.4}, {"branch": 3, "at": "q = (1/11, 0, 1/7)", "equivalent_wavevectors": 6, "frequency_cm-1": 38, "speed_km_per_s": 4.3, "lifetime_ps": 24, "percent_of_heat": 3.3}, {"branch": 2, "at": "q = (0, 1/11, 1/7)", "equivalent_wavevectors": 6, "frequency_cm-1": 26, "speed_km_per_s": 2.9, "lifetime_ps": 46, "percent_of_heat": 2.8}, {"branch": 3, "at": "q = (0, 1/11, 1/7)", "equivalent_wavevectors": 6, "frequency_cm-1": 43, "speed_km_per_s": 4.5, "lifetime_ps": 14, "percent_of_heat": 2.2}, {"branch": 1, "at": "q = (1/11, 0, 0)", "equivalent_wavevectors": 6, "frequency_cm-1": 16, "speed_km_per_s": 2.4, "lifetime_ps": 41, "percent_of_heat": 1.9}, {"branch": 2, "at": "q = (1/11, 1/11, 1/7)", "equivalent_wavevectors": 6, "frequency_cm-1": 45, "speed_km_per_s": 3.5, "lifetime_ps": 24, "percent_of_heat": 1.8}, {"branch": 2, "at": "q = (1/11, 1/11, 0)", "equivalent_wavevectors": 6, "frequency_cm-1": 45, "speed_km_per_s": 3.7, "lifetime_ps": 20, "percent_of_heat": 1.7}], "heat_capacity_weighted_anharmonic_linewidth_percent_of_frequency": 2.2, "cubic_forces_at_classical_thermal_displacements_percent_of_harmonic": 13, "four_phonon_percent_of_heat_carrying_phonons_scattering": 19, "tunnelling_percent_of_conductivity": 5}, "ground_state": {"method": "r²SCAN+rVV10", "program": "dft", "energy_above_hull_meV_per_atom": 0, "magnetic_order": "none"}, "notes_on_the_results": {"notes": ["The conductivity would be 28% higher without four-phonon scattering, and 5% lower in the relaxation-time approximation.", "Our own correction for the longest sound waves, which phono3py's mesh samples poorly, gives 12% of the conductivity.", "The grains' walls are taken to scatter every phonon. The conductivity in grains includes 0.22 W/(m K) of tunnelling, which was calculated again with the walls' scattering added to the modes' widths. The values by axis within one grain include tunnelling.", "Tunnelling isn't calculated again for the mean values without four-phonon scattering and with one isotope of each element, but is held at 0.22 W/(m K).", "By the fitted force constants, the lowest optical mode at Γ is 117 cm⁻¹, with 65% of its kinetic energy on O, 23% on F and 12% on P; and the lowest mode of the waves that double the cell, at A, is 37 cm⁻¹, moving the atoms mostly perpendicular to c, with 39% of its kinetic energy on Sn, 34% on O and 20% on P. Under 40 cm⁻¹ the fit can be off by tens of cm⁻¹, and can hide a weak instability. A mode can be low because its atoms are heavy, so these shares needn't show which atom is held most loosely.", "A separate calculation of its harmonic spectrum, by frozen waves, found no imaginary mode at its own wavevectors.", "The remaining notes are on the crystal's structure and ground state.", "The crystal's relaxation moved far from the starting structure."]}, "run_times": {"this_property": ["Drawing of randomly displaced supercells: 1 s on 4 vCPUs (Intel Xeon).", "r²SCAN+rVV10 single point, 54 runs: from 8 s (33 atoms, 6 k-points) to 18 s (44 atoms, 6 k-points) on 4 vCPUs, summing to 12 min.", "r²SCAN+rVV10 single point, 78 runs: from 7 s (44 atoms, 2×2×2 k-mesh) to 13 s (55 atoms, 2×2×2 k-mesh) on 16 vCPUs (AMD EPYC), summing to 12 min.", "r²SCAN DFPT permittivity and Born charges with their ground state (11 atoms, 81 k-points, further k-points of its own for the field's response): 7 s on 16 vCPUs (AMD EPYC).", "phono3py and FourPhonon, phonon Boltzmann transport with three-phonon scattering and randomly sampled four-phonon processes, after a fit of force constants to given forces (11 atoms, 847 three-phonon q-points): 4.3 min on 16 vCPUs (AMD EPYC).", "Together these used 5.2 vCPU-hours."]}}